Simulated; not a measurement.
{"formula": "Ni15AlGe4", "space_group": "P4/mmm", "property": "plasma frequency and Fermi velocity", "method": {"name": "r²SCAN", "program": "The DFT code and BoltzTraP2 26.3.1", "known_error": "In our tests on 28 metals, its plasma frequencies missed the measured ones by 13% in the median and were mostly too high, most of all in the magnets Fe and FeSn, at 1.7 and 2.6 times the measured."}, "notes": ["BoltzTraP2 interpolated the bands from 630 irreducible k-points. The sums over the Fermi surface are at 300 K, without spin–orbit coupling. The plasma frequency is Drude's, unscreened. All electrons are taken to have one mean free path λ, which isn't calculated. Correlations that make electrons heavier are left out.", "These are the figures of the magnetic order that is given, and can change much with that order."], "caution": "The crystal's structure or ground state is in some doubt; see the notes after the results.", "values": {"plasma_frequency_eV": 1.81, "rms_fermi_velocity_1e5_m_per_s": 1.61, "resistivity_times_mean_free_path_1e-16_ohm_m2": 30.0, "lowest_plasma_frequency_eV": 1.52, "highest_plasma_frequency_eV": 1.94, "resistivity_times_mean_free_path_along_best_axis_1e-16_ohm_m2": 25.4, "resistivity_times_mean_free_path_along_worst_axis_1e-16_ohm_m2": 46.6, "spin_polarisation_of_current_percent": 27}, "structure": {"cell": {"a": 3.531, "c": 17.667}, "sites": [["Ni", "1a", 0, 0, 0], ["Ni", "2e", 0, 0.5, 0.5], ["Ni", "2g", 0, 0, 0.2005], ["Ni", "2g", 0, 0, 0.4], ["Ni", "4i", 0, 0.5, 0.0999], ["Ni", "4i", 0, 0.5, 0.2999], ["Al", "1c", 0.5, 0.5, 0], ["Ge", "2h", 0.5, 0.5, 0.1989], ["Ge", "2h", 0.5, 0.5, 0.3998]], "relaxed_in": "r²SCAN", "starting_structure": "a calculated one from the Alexandria database"}, "ground_state": {"method": "r²SCAN", "program": "dft", "energy_above_hull_meV_per_atom": 0, "magnetic_order": "ferromagnetic", "kind_of_order_is_decided_in_this_method": false}, "notes_on_the_results": {"notes": ["The plasma frequency is 1.94 eV in the ab plane and 1.52 along c, with a root mean square of 1.81.", "The resistivity times λ is 25.4 × 10⁻¹⁶ Ω m² in the ab plane and 46.6 along c, with a harmonic mean of 30.0.", "The mean plasma frequency is 1.44 eV for the majority spin and 1.09 eV for the minority spin, which add in squares. In these sums the two spins have 0.08 and 0.46 states per eV and atom, with root-mean-square velocities of 3.40 and 1.05 × 10⁵ m/s. With one relaxation time, the current's spin polarisation is 27%, in favour of the majority spin.", "The remaining notes are on the crystal's structure and ground state.", "The magnetic order is undecided, since the lowest states are too close to rank with confidence. DFT often gives a metal weak moments that the real one lacks, so this one's may not be real."]}, "run_times": {"this_property": ["r²SCAN single point with band energies, 13 runs (20 atoms, 968 k-points, spin-polarised): from 58 s to 2.8 min (both of those: bands at 160 k-points) on 16 vCPUs, summing to 24 min.", "BoltzTraP2, band interpolation and Boltzmann transport, 4 runs (20 atoms): from 4 s (29 bands, 56 irreducible k-points) to 9 s (30 bands, 630 irreducible k-points) on 4 vCPUs, summing to 22 s.", "Together these used 6.4 vCPU-hours."]}}